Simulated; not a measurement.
{"formula": "YMn2P2", "space_group": "I4/mmm", "property": "magnetic ground state among collinear orders", "method": {"name": "r²SCAN", "program": "our DFT code", "known_error": "On metals of V to Ni other than oxides and halides in our tests, it told rightly whether a magnet has a net moment or is an antiferromagnet in 82 of 96, made strong magnets' net moments 14% too large on average, and gave moments to 13 of 22 that have no magnetic order. Its competing phases and elements may have used any of our builds. Put on one zero, their energies agreed within 0.13 meV per atom in nine of ten, but about one magnetic run in fifty ended in another state."}, "notes": ["The moments are spins alone, and a site's is that within a sphere whose radius is about 0.4 of its atom's shortest bond.", "Plain r²SCAN's moments in the antiferromagnetic metals that we tested were about right where the measured ones are large, but 1 to 2 μB too high where those are about 2 μB or less. Plain r²SCAN also gives moments, small or large, to many metals that have no magnetic order."], "caution": "Some of these results are doubtful; see the notes after them.", "structure": {"cell": {"a": 3.79, "c": 11.211}, "sites": [["Y", "2a", 0, 0, 0], ["Mn", "4d", 0, 0.5, 0.25], ["P", "4e", 0, 0, 0.3736]], "relaxed_in": "r²SCAN", "starting_structure": "a calculated one from the Alexandria database"}, "values": {"magnetic_order": "antiferromagnetic", "kind_of_order_is_decided_in_this_method": true, "net_moment_μB_per_formula_unit": 0.0, "site_moments_μB": {"Y": [0.03, -0.03], "Mn": [2.89, -2.89]}, "list_of_orders": [{"order": "the ground state's order (spins opposed in half of the Mn–Mn pairs at 2.68 Å, half at 3.79 Å and half at 5.61 Å)", "energy_meV_per_magnetic_atom": -78}, {"order": "spins opposed in half of the Mn–Mn pairs at 2.68 Å, all at 3.79 Å and all at 5.61 Å", "energy_meV_per_magnetic_atom": -45}, {"order": "spins opposed in all of the Mn–Mn pairs at 2.68 Å, none at 3.79 Å and none at 5.61 Å", "energy_meV_per_magnetic_atom": -42}, {"order": "spins opposed in half of the Mn–Mn pairs at 2.68 Å, all at 3.79 Å and none at 5.61 Å", "energy_meV_per_magnetic_atom": -8.4}, {"order": "parallel spins", "energy_meV_per_magnetic_atom": 0}]}, "ground_state": {"method": "r²SCAN", "program": "our DFT code", "energy_above_hull_meV_per_atom": 152}, "repeats": [{"of": "relaxation and ground state", "report": ["VASP relaxed YMn₂P₂ again in r²SCAN, from our DFT code's structure but with its own starting spins, with VASP's own PAW files and energies of the elements. Our DFT code's values are in brackets.", "It has space group I4/mmm, with a = 3.788 Å (3.790 Å), c = 11.276 Å (11.211 Å).", "Formation energy: −0.924 eV per atom (−0.929).", "Volume: 16.18 Å³ per atom (16.10).", "Gap: 0.00 eV (0.00).", "Net moment: 0.00 μB per formula unit (0.00).", "Largest site moment: 2.92 μB (2.89).", "Magnetism: antiferromagnetic, with no net moment. Spins are opposed in half of the Mn–Mn pairs at 2.68 Å and in half at 3.79 Å. The spins form (101) layers 1.8 Å apart, two up and two down. The moments within atomic spheres, whose radii are about 0.4 of each atom's shortest bond and so grow with it, are Y ±0.03, Mn ±2.92 μB.", "This is the lowest state found from 23 collinear starts. On one structure close to the final one, rougher runs with fewer k-points give the states these energies in meV per Mn, by the share of Mn–Mn pairs that are opposed: this order (half at 2.68 Å, half at 3.79 Å and half at 5.64 Å), −87; half at 2.68 Å, all at 3.79 Å and all at 5.64 Å, −57; all at 2.68 Å, none at 3.79 Å and none at 5.64 Å, −52; half at 2.68 Å, all at 3.79 Å and none at 5.64 Å, −21; parallel, 0. With each relaxed and with the full k-points, this state lies 22 meV per Mn below parallel spins. The list leaves out further states, from −1.0 up.", "By our own fit to the orders' energies, the couplings compete. So a non-collinear order, which this search leaves out, may be lower.", "This order strains the crystal by up to 2.8% and shifts atoms by up to 0.07 Å, which is averaged out in the structure above."], "run_times": {"this_calculation": ["VASP, r²SCAN single point, 24 runs: from 85 s (5 atoms, 75 k-points, spin-polarised, light settings) to 12 min (10 atoms, 256 k-points, spin-polarised, light settings) on 4 vCPUs (AMD EPYC), summing to 2.3 h.", "VASP, r²SCAN single point, 10 runs (spin-polarised): from 4.1 min (10 atoms, 288 k-points, light settings) to 15 min (20 atoms, 128 k-points, light settings) on 16 vCPUs, summing to 81 min.", "The learned potential PET-OMat, finite-difference Hessian to precondition DFT's relaxation, 12 runs: from 8 s (5 atoms) to 12 s (10 atoms) on 4 vCPUs (AMD EPYC), summing to 2.1 min.", "VASP, r²SCAN relaxation, 9 runs (spin-polarised): from 2.0 min (5 atoms, 256 k-points, 2 steps) to 70 min (10 atoms, 144 k-points, 11 steps) on 16 vCPUs, summing to 2.8 h.", "VASP, r²SCAN relaxation, 2 runs (5 atoms, 256 k-points): 1.8 min (2 steps) and 4.5 min (5 steps) on 4 vCPUs (AMD EPYC).", "VASP, r²SCAN relaxation (10 atoms, 288 k-points, spin-polarised, 3 steps): 10 min on 32 vCPUs (Intel Xeon).", "VASP, r²SCAN single point with band energies (10 atoms, 288 k-points, bands at 236 k-points, spin-polarised): 23 min on 16 vCPUs (AMD EPYC).", "Together these used 88 vCPU-hours."]}}], "notes_on_the_results": {"notes": ["By their coarse meshes of k-points, the list's energies can be several meV off.", "Spins are opposed in half of the Mn–Mn pairs at 2.68 Å and in half at 3.79 Å. The spins form (101) layers 1.8 Å apart, two up and two down.", "This is the lowest state found from 28 collinear starts. The list's distances and energies, per Mn, are from rougher runs with fewer k-points, on one structure close to the final one. With the two compared states relaxed and with the full k-points, this state lies 16.8 meV per Mn below parallel spins. The list leaves out further states, from +11.5 up.", "By our own fit to the orders' energies, the couplings compete. So a non-collinear order, which this search leaves out, may be lower.", "In its magnetic order, a distortion strains the crystal by up to 2.6% and shifts atoms by up to 0.06 Å, which is averaged out in the structure that is given."]}}